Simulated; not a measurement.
{"formula": "CoPaUS4", "space_group": "P-1", "property": "relaxed structure and formation energy", "method": {"name": "r²SCAN", "program": "dft", "known_error": "On compounds of Pa to Cm in our tests, with or without rVV10, it missed over 50 measured formation enthalpies by 0.07 to 0.08 eV per atom and 147 volumes by 2.2% on average. Its competing phases and elements may have used any of our builds. Put on one zero, their energies agreed within 0.13 meV per atom in nine of ten, but about one magnetic run in fifty ended in another state."}, "notes": ["A learned potential took the relaxation's first steps, and DFT finished it. No distortion of lower symmetry was looked for, except any that an order of spins or orbitals brings, so the crystal may be unstable against one.", "The values with spin–orbit coupling rest on a further run, with no atom moved and the spins started along c. All the others leave it out. With Pa to Cm we haven't tested the coupling's effect on the formation energy against measurement, and it can differ much between functionals and between programs.", "The hull is built from a list of measured and predicted phases of these elements, in the same method. Most of those were relaxed by a learned potential and then loosely by DFT, which in a few left the potential's cell as it was.", "In our tests the cohesive energies of 22 transition metals missed by 0.4 eV per atom on average, and a compound carries its elements' errors in proportion.", "In our tests the cohesive energies of Th to Cm missed by up to 1 eV per atom.", "A label such as S1 counts that element's sites, in the structure's order.", "Our list of phases has no other structure of this formula, so none was compared.", "Few compounds of Pa have been made, so a missing competing phase is likelier than usual.", "A partly filled 5f shell has several states in r²SCAN, and a calculation can end in one that is up to 0.1 eV per atom above the lowest, with another gap and another ranking of the magnetic orders. An order of the 5f electrons can distort a crystal far more here than it really does: in our tests it strained a cubic one by 3.5%.", "The moments on protactinium and uranium are the spins alone, without the orbital moment, which opposes the spin and is usually as large or larger. The real moments on protactinium and uranium, and their order, may be quite different, or they may vanish.", "Protactinium and uranium have no stable isotopes, so this crystal is radioactive.", "r²SCAN can choose the wrong magnetic order, or give one to a crystal that really has none.", "r²SCAN puts the magnetic metals Cr, Fe and Co too low in energy beside many of their compounds, so this crystal's energy above the hull may be too high."], "caution": "Some of these results are doubtful; see the notes after them.", "structure": {"cell": {"a": 6.505, "b": 6.583, "c": 7.429, "alpha": 73.61, "beta": 89.79, "gamma": 78.53}, "sites": [["Co", "2i", 0.2475, 0.2586, 0.189], ["Pa", "2i", 0.3119, 0.7803, 0.0538], ["U", "2i", 0.3055, 0.7748, 0.559], ["S", "2i", 0.0218, 0.0277, 0.2333], ["S", "2i", 0.2732, 0.4699, 0.3743], ["S", "2i", 0.2775, 0.4602, 0.89], ["S", "2i", 0.4709, 0.0245, 0.7448]], "relaxed_in": "r²SCAN", "before_relaxation": {"source": "a calculated one from the Alexandria database", "left_out_as_compressed": true, "compared_with": "the relaxed cell, which is over 3% larger"}}, "values": {"formation_energy_eV_per_atom": -1.536, "energy_above_hull_meV_per_atom": 88, "cohesive_energy_eV_per_atom": 5.59, "band_gap_eV": 0.22, "gap_is_direct": false, "least_direct_gap_eV": 0.28, "density_g_per_cm3": 7.3, "volume_Å3_per_atom": 21.33, "magnetic_order": "antiferromagnetic", "kind_of_order_is_decided_in_this_method": true, "net_moment_μB_per_formula_unit": 0.0, "formation_energy_with_spin_orbit_eV_per_atom": -1.53, "band_gap_with_spin_orbit_eV": 0.2, "dimensions_of_bonding": 3, "is_polar": false, "nearest_neighbours_Å": {"Co–S": 2.24, "Pa–S": 2.71, "U–S": 2.76}, "neighbours": {"Co": "4 S (1 at 2.24, 1 at 2.27 and 2 at 2.28 Å) [CoS₄, with angles of 91 to 124°]", "Pa": "7 S at 2.71 to 2.88 Å", "U": "7 S at 2.76 to 2.93 Å", "S1 and S4": "1 Co at 2.28 Å, 2 Pa at 2.74 to 2.88 Å and 2 U at 2.79 to 2.93 Å", "S2": "1 Co at 2.24 Å, 1 Pa at 2.71 Å and 2 U at 2.77 and 2.86 Å", "S3": "1 Co at 2.27 Å, 2 Pa at 2.76 and 2.79 Å and 1 U at 2.76 Å"}, "shortest_distances_of_other_pairs_Å": {"Co–Pa": 3.39, "Co–U": 3.4, "Pa–U": 3.69}, "lowest_mixture_of_other_formulas": [{"formula": "PaUS4", "space_group": "I4_1/amd", "share_of_atoms": 0.857, "formation_energy_eV_per_atom": -1.895, "structure_is_by_analogy": true}, {"formula": "Co", "share_of_atoms": 0.143}], "energy_above_that_mixture_meV_per_atom": 88}, "notes_on_the_results": {"notes": ["The crystal's relaxation began in space group P2_1/m with 14 atoms in the primitive cell, and didn't keep that symmetry.", "Through its 4 S, Co shares edges with 3 Pa and 2 U, and corners with 1 Pa and 3 U. Through its 7 S, Pa shares faces with 2 U, edges with 3 Co, 3 Pa and 1 U, and corners with 1 Co and 4 U. Through its 7 S, U shares faces with 2 Pa, edges with 2 Co, 1 Pa and 3 U, and corners with 3 Co and 4 Pa.", "The formation energy is relative to ferromagnetic fcc Co (lower in r²SCAN than its usual form), tetragonal Pa, α-U and orthorhombic S₈.", "Its gap is called direct or indirect in the zone of the magnetic cell, which is twice as large as the crystal's primitive cell and folds its bands. r²SCAN puts the filled 5f levels of protactinium and uranium too high and the empty ones too low, so the real gap may be much wider than r²SCAN's.", "Spin–orbit coupling changes the gap by at most a third, and on average narrows the direct gaps by under a third of the least one, so the bands are taken not to be inverted by it. Its band edges weren't searched for again with spin–orbit coupling, so its gap with that may be too wide."]}, "run_times": {"relaxation_and_ground_state": ["The learned potential PET-OMat, first guess at the structure, which DFT may not use (14 atoms): 7 s on 4 vCPUs (Intel Xeon).", "r²SCAN single point (14 atoms, 40 k-points, spin-polarised): 3.4 min on 4 vCPUs (Intel Xeon).", "r²SCAN single point, 10 runs (spin-polarised, light settings): from 61 s to 5.5 min (both of those: 28 atoms, 72 k-points) on 16 vCPUs, summing to 26 min.", "r²SCAN relaxation, 8 runs (spin-polarised): from 3.1 min (14 atoms, 150 k-points, 2 steps) to 49 min (28 atoms, 75 k-points, 8 steps) on 16 vCPUs, summing to 2.8 h.", "r²SCAN relaxation, 2 runs (28 atoms, spin-polarised): 12 min (32 k-points, 2 steps) and 24 min (72 k-points, 9 steps) on 32 vCPUs (Intel Xeon).", "r²SCAN single point, 50 runs: from 9 s (14 atoms, 160 k-points, light settings) to 3.4 min (28 atoms, 168 k-points, spin-polarised) on 16 vCPUs, summing to 52 min.", "r²SCAN relaxation, with its SCF unconverged, 2 runs (28 atoms, spin-polarised): 3.0 min (32 k-points) and 3.9 min (72 k-points) on 16 vCPUs.", "r²SCAN single point with band energies, 4 runs (28 atoms, spin-polarised): from 59 s (24 k-points, bands at 15 k-points) to 5.3 min (168 k-points, bands at 145 k-points) on 16 vCPUs, summing to 14 min.", "r²SCAN+SOC single point with band energies (28 atoms, 24 k-points, bands at 15 k-points): 3.0 min on 16 vCPUs (Intel Xeon).", "Together these used 90 vCPU-hours."]}}